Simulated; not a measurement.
{"material": "amorphous SiO₂/largely crystalline HfO₂ with an oxide layer of Ga", "family": "dipole layers between amorphous silica and largely crystalline hafnia", "design": {"dopant": "Ga", "codopant": null, "share": 50}, "added_cations_1e14_per_cm2": {"Ga": 7.26}, "method": "Learned potentials made this structure. NEP89 quenched the two films, and PET-MAD relaxed them, and then, with every mass set to 25 u, melted the middle of the stack at 5000 K, held it at 3200 K for 4.5 ps, cooled it to 1400 K in 9 ps and then to 100 K, and relaxed it. r²SCAN at 500 eV (PAW, Γ point, dipole correction) then relaxed it for up to 12 steps, towards 0.12 eV/Å. Atoms tagged 0 stayed where the potentials put them, and those tagged 2 moved as one body. The undoped stacks' and crystalline oxides' values were calculated beforehand in the DFT code, with the same PAW files. A threshold shift is the vacuum step of a blank, which is the same stack with a layer of HfO₂, less this stack's.", "check_against_measurements": "This method missed its check: for six elements, differences between mean shifts were 0.32 V off, where 0.25 was allowed and predicting no change gives 0.44. That supports a large change's direction, and not its size. The other quantities are unchecked. No measured shift was compared for Ga.", "limits": "There is no silicon channel, gate metal or fixed charge, and the layer was put at the interface by hand. The potentials have no explicit long-range electrostatics. PET-MAD's energies favour large dipoles more than r²SCAN's do, so it probably exaggerates differences between layers. The slab's free faces can set its gap. The melt's height is fixed by an assumed volume for each oxide, which the added thickness mostly repeats.", "note": "This is one small glass. Its step scatters from glass to glass by 0.6 to 1.2 V, depending on the layer, so only the mean of many is a prediction. A state's shares are as the DFT code divides it among the atoms, and another division would give other shares.", "zero_of_the_shifts": "The blank only adds HfO₂ to HfO₂, which should shift nothing, yet its vacuum step lies 0.26 ± 0.05 V from that of the stack with no layer, for an unknown cause. So the zero of these shifts is unsure by about that much, and those from the blank were mostly more negative than the measured ones.", "threshold_shift_of_all_cells_V": {"mean": 0.137, "standard_error": 0.067, "cells": 128, "mean_from_the_stack_with_no_layer": 0.402}, "r2SCAN": {"vacuum_step_hafnia_less_silica_eV": -1.841, "slab_gap_eV": 3.683, "highest_filled_state_shares": {"O": 0.95, "Si": 0.0, "Hf": 0.03, "Ga": 0.02}, "lowest_empty_state_shares": {"O": 0.52, "Si": 0.02, "Hf": 0.14, "Ga": 0.33}, "threshold_shift_V": -0.083, "largest_force_left_eV_per_angstrom": 0.104, "dopants": {"Ga": {"effective_coordination_number": 3.95, "oxygen_bond_angstrom": 1.859, "share_of_its_oxygens_on_Si": 0.23, "share_of_its_oxygens_on_Hf": 0.81}}, "Si_O_Si_bridges": 43, "oxygens_on_one_Si": 10, "O_O_bonds": 0}, "structure_from_the_learned_potentials": {"cell_angstrom": [10.5, 10.5, 29.0], "elements": "O O O O O Si O Si O O O O Si O Si O Si O Si O O O O Si O Si Si Si O Si O O O Si O Si Si O Si Si O O Si O O Si O Si O O O O O O O Si Si O O O O Si O O O O O O Si O O Si O O O O Hf O Hf Hf Hf Hf O O O O O O O Hf O O O O O O Hf O Hf Hf O O O O O O Hf O O O O Hf O Hf O O O Hf O Hf O O O O Hf O O O O O Hf Hf Hf O O Hf Hf O O Hf O Hf Hf Hf O Ga O Ga Ga Ga O Ga O O O O Ga Ga O Ga O O O O", "tags": "11101000101010011001111111101001000111111101001000110011101000000100001011211122222121222121112122121111212211212121222222112212221211111211211211111111111111111111", "positions_angstrom": [[4.331, 1.609, 13.453], [2.42, 7.823, 10.224], [9.775, 9.051, 16.014], [7.817, 4.798, 8.237], [0.152, 4.16, 12.31], [1.522, 1.25, 6.486], [5.402, 3.393, 7.98], [4.64, 0.647, 6.617], [5.172, 0.605, 11.052], [2.52, 8.545, 5.666], [3.992, 4.646, 10.018], [1.077, 5.396, 6.967], [4.857, 10.364, 9.646], [9.558, 6.74, 8.198], [8.636, 4.002, 7.081], [9.504, 1.013, 9.591], [2.787, 7.855, 11.83], [3.071, 0.876, 6.372], [10.462, 2.067, 8.839], [5.515, 6.502, 11.064], [1.487, 8.308, 12.734], [7.64, 7.025, 9.759], [3.348, 3.459, 14.603], [9.535, 5.311, 11.978], [0.129, 1.458, 11.983], [10.444, 8.332, 12.222], [6.452, 7.751, 10.581], [1.106, 8.886, 6.383], [8.4, 5.304, 13.13], [4.436, 5.568, 5.985], [0.708, 10.421, 5.923], [0.72, 2.961, 9.988], [4.964, 9.688, 5.984], [10.241, 6.297, 6.779], [1.336, 2.779, 5.88], [7.875, 9.546, 12.764], [4.354, 5.442, 11.385], [8.28, 0.274, 11.778], [3.685, 3.074, 13.041], [9.721, 0.423, 11.085], [3.141, 6.273, 12.081], [9.122, 4.976, 10.438], [2.011, 4.146, 6.513], [10.395, 9.439, 11.012], [1.316, 8.785, 8.01], [4.153, 4.334, 8.465], [2.383, 2.844, 12.118], [5.995, 3.208, 6.456], [0.04, 7.7, 6.001], [4.352, 5.691, 7.606], [10.142, 6.806, 11.833], [9.288, 8.86, 13.255], [7.597, 3.036, 6.35], [9.241, 5.176, 6.111], [3.223, 10.129, 9.6], [0.847, 2.881, 11.592], [9.382, 7.897, 17.085], [9.753, 3.099, 7.822], [7.01, 8.448, 11.958], [5.626, 4.54, 5.591], [3.855, 8.33, 7.905], [4.02, 8.399, 6.275], [4.667, 7.1, 5.539], [5.421, 1.825, 5.852], [1.115, 1.322, 8.031], [5.723, 8.933, 9.716], [2.792, 3.655, 7.866], [5.012, 0.698, 8.201], [2.661, 8.774, 8.927], [3.067, 4.83, 5.471], [4.664, 4.211, 12.43], [8.626, 5.834, 9.166], [6.974, 10.231, 13.944], [5.63, 3.11, 19.061], [2.202, 1.969, 23.528], [10.051, 4.0, 15.268], [4.068, 9.532, 19.228], [7.018, 5.819, 17.884], [7.451, 8.366, 23.101], [2.2, 5.78, 22.006], [0.451, 8.367, 23.104], [0.451, 3.116, 23.103], [7.451, 6.893, 21.713], [9.208, 5.431, 19.874], [0.45, 9.618, 21.519], [0.533, 0.196, 17.921], [0.452, 1.645, 21.713], [5.702, 7.221, 23.527], [0.452, 4.368, 21.52], [9.2, 1.506, 18.224], [9.199, 9.66, 23.474], [9.309, 6.482, 16.24], [3.664, 0.3, 17.583], [7.772, 2.728, 14.169], [9.2, 1.969, 23.527], [5.76, 8.271, 19.526], [3.952, 8.366, 23.104], [7.45, 1.644, 21.713], [3.895, 1.438, 15.598], [5.7, 5.78, 22.005], [6.001, 4.628, 15.405], [9.127, 1.239, 16.035], [3.998, 5.531, 17.783], [0.706, 5.346, 17.923], [2.2, 7.22, 23.529], [9.313, 2.842, 19.685], [5.7, 0.531, 22.002], [9.201, 7.219, 23.528], [4.114, 10.044, 14.828], [2.293, 5.623, 19.822], [3.949, 4.366, 21.522], [0.664, 9.398, 19.479], [7.45, 9.617, 21.517], [7.89, 4.478, 14.863], [3.949, 9.616, 21.52], [0.415, 2.7, 17.631], [2.198, 9.661, 23.477], [2.2, 0.531, 22.004], [0.451, 6.894, 21.714], [9.201, 0.531, 22.002], [5.701, 1.97, 23.528], [5.7, 4.412, 23.479], [4.282, 8.056, 17.611], [9.256, 10.489, 19.798], [7.451, 3.116, 23.104], [3.951, 1.644, 21.714], [5.573, 5.514, 19.926], [3.95, 6.892, 21.717], [7.448, 4.367, 21.52], [2.198, 4.411, 23.48], [0.348, 4.167, 19.458], [9.201, 5.78, 22.004], [7.476, 4.49, 19.241], [5.605, 0.248, 19.884], [0.168, 7.865, 18.197], [4.089, 5.131, 15.704], [3.93, 4.219, 19.397], [9.2, 4.409, 23.476], [2.238, 0.306, 19.841], [7.298, 9.581, 19.407], [5.701, 9.662, 23.476], [2.172, 1.627, 18.172], [2.174, 6.813, 17.982], [3.951, 3.115, 23.104], [4.426, 6.917, 15.068], [0.1, 2.331, 15.754], [7.368, 0.613, 18.08], [0.864, 9.866, 16.169], [3.822, 8.473, 15.746], [5.581, 6.794, 18.389], [8.148, 8.379, 18.021], [0.332, 5.424, 16.11], [7.87, 3.165, 17.615], [2.222, 3.038, 19.586], [5.883, 1.553, 16.006], [2.082, 8.546, 16.418], [7.507, 1.168, 15.011], [4.682, 10.412, 12.728], [2.374, 8.303, 19.427], [6.295, 2.101, 17.716], [3.476, 2.833, 17.154], [2.086, 5.887, 15.958], [1.567, 1.102, 15.65], [3.993, 8.816, 12.254]]}, "structure_after_r2SCAN": {"cell_angstrom": [10.5, 10.5, 29.0], "elements": "O O O O O Si O Si O O O O Si O Si O Si O Si O O O O Si O Si Si Si O Si O O O Si O Si Si O Si Si O O Si O O Si O Si O O O O O O O Si Si O O O O Si O O O O O O Si O O Si O O O O Hf O Hf Hf Hf Hf O O O O O O O Hf O O O O O O Hf O Hf Hf O O O O O O Hf O O O O Hf O Hf O O O Hf O Hf O O O O Hf O O O O O Hf Hf Hf O O Hf Hf O O Hf O Hf Hf Hf O Ga O Ga Ga Ga O Ga O O O O Ga Ga O Ga O O O O", "tags": "11101000101010011001111111101001000111111101001000110011101000000100001011211122222121222121112122121111212211212121222222112212221211111211211211111111111111111111", "positions_angstrom": [[4.559, 1.658, 13.199], [2.393, 7.778, 10.176], [10.36, 8.928, 15.525], [7.817, 4.798, 8.237], [0.332, 4.197, 12.191], [1.522, 1.25, 6.486], [5.402, 3.393, 7.98], [4.64, 0.647, 6.617], [5.293, 0.57, 10.953], [2.52, 8.545, 5.666], [4.015, 4.607, 10.025], [1.077, 5.396, 6.967], [4.893, 10.322, 9.586], [9.558, 6.74, 8.198], [8.636, 4.002, 7.081], [9.516, 1.034, 9.622], [2.795, 7.819, 11.764], [3.071, 0.876, 6.372], [10.462, 2.067, 8.839], [5.505, 6.538, 10.984], [1.531, 8.276, 12.708], [7.686, 7.034, 9.794], [3.501, 3.388, 14.483], [9.675, 5.305, 11.886], [0.251, 1.466, 11.958], [10.539, 8.254, 12.065], [6.466, 7.774, 10.543], [1.106, 8.886, 6.383], [8.671, 5.363, 13.138], [4.436, 5.568, 5.985], [0.708, 10.421, 5.923], [0.774, 2.964, 9.928], [4.964, 9.688, 5.984], [10.241, 6.297, 6.779], [1.336, 2.779, 5.88], [7.987, 9.434, 12.741], [4.378, 5.474, 11.34], [8.42, 0.214, 11.83], [3.803, 3.063, 12.904], [9.824, 0.421, 11.088], [3.135, 6.244, 12.034], [9.104, 4.921, 10.411], [2.011, 4.146, 6.513], [10.524, 9.456, 10.95], [1.316, 8.785, 8.01], [4.153, 4.334, 8.465], [2.511, 2.83, 11.991], [5.995, 3.208, 6.456], [0.04, 7.7, 6.001], [4.352, 5.691, 7.606], [10.343, 6.751, 11.554], [9.327, 8.59, 13.069], [7.597, 3.036, 6.35], [9.241, 5.176, 6.111], [3.251, 10.106, 9.615], [0.959, 2.884, 11.514], [9.843, 7.808, 16.565], [9.753, 3.099, 7.822], [6.934, 8.519, 11.928], [5.626, 4.54, 5.591], [3.855, 8.33, 7.905], [4.02, 8.399, 6.275], [4.667, 7.1, 5.539], [5.421, 1.825, 5.852], [1.115, 1.322, 8.031], [5.764, 8.908, 9.611], [2.792, 3.655, 7.866], [5.012, 0.698, 8.201], [2.661, 8.774, 8.927], [3.067, 4.83, 5.471], [4.74, 4.316, 12.449], [8.626, 5.834, 9.166], [7.356, 10.082, 14.063], [6.179, 3.022, 18.719], [2.682, 1.829, 23.006], [10.508, 3.872, 14.899], [4.588, 9.404, 18.707], [7.518, 5.678, 17.305], [7.931, 8.227, 22.578], [2.68, 5.641, 21.483], [0.931, 8.228, 22.581], [0.932, 2.976, 22.581], [7.932, 6.754, 21.19], [9.689, 5.343, 19.364], [0.93, 9.478, 20.996], [1.013, 0.065, 17.48], [0.932, 1.505, 21.191], [6.182, 7.082, 23.005], [0.932, 4.228, 20.998], [9.688, 1.363, 17.756], [9.679, 9.521, 22.952], [9.733, 6.383, 15.752], [4.098, 0.255, 17.138], [8.17, 2.752, 13.986], [9.68, 1.829, 23.004], [6.26, 8.115, 19.143], [4.432, 8.227, 22.582], [7.93, 1.504, 21.19], [4.325, 1.457, 15.315], [6.18, 5.64, 21.483], [6.285, 4.504, 15.113], [9.666, 1.128, 15.634], [4.447, 5.62, 17.246], [1.113, 5.205, 17.381], [2.681, 7.08, 23.007], [9.696, 2.762, 19.168], [6.18, 0.391, 21.48], [9.681, 7.08, 23.006], [4.534, 10.078, 14.442], [2.734, 5.481, 19.279], [4.429, 4.226, 21.0], [1.164, 9.238, 18.988], [7.93, 9.478, 20.995], [8.229, 4.436, 14.875], [4.429, 9.477, 20.997], [0.91, 2.581, 17.243], [2.678, 9.522, 22.955], [2.68, 0.392, 21.481], [0.931, 6.755, 21.192], [9.681, 0.392, 21.48], [6.181, 1.831, 23.005], [6.18, 4.272, 22.957], [5.169, 8.235, 17.036], [9.732, 10.337, 19.289], [7.931, 2.976, 22.581], [4.431, 1.504, 21.192], [6.057, 5.414, 19.37], [4.431, 6.753, 21.194], [7.929, 4.228, 20.998], [2.678, 4.271, 22.958], [0.804, 4.041, 18.943], [9.681, 5.641, 21.482], [7.955, 4.386, 18.746], [6.093, 0.138, 19.341], [0.592, 7.732, 17.724], [4.474, 5.209, 15.156], [4.39, 4.107, 18.803], [9.68, 4.27, 22.954], [2.715, 0.141, 19.373], [7.769, 9.443, 18.893], [6.181, 9.522, 22.954], [2.622, 1.526, 17.836], [2.532, 6.662, 17.477], [4.431, 2.976, 22.582], [4.892, 6.958, 14.515], [0.609, 2.241, 15.334], [7.855, 0.524, 17.593], [1.428, 9.766, 15.735], [4.402, 8.48, 15.337], [6.138, 6.74, 17.852], [8.582, 8.288, 17.458], [0.767, 5.359, 15.549], [8.314, 3.12, 17.044], [2.666, 2.924, 19.236], [6.281, 1.55, 15.672], [2.671, 8.48, 16.06], [7.958, 1.154, 14.735], [4.742, 10.365, 12.548], [2.894, 8.168, 18.851], [6.75, 2.006, 17.361], [4.009, 2.827, 17.022], [2.481, 5.923, 15.443], [2.07, 1.028, 15.276], [4.003, 8.789, 12.09]]}, "run_times": ["melt and quench of 2 cells with the learned potential PET-MAD, 64 runs (164 atoms): 2,658 to 6,344 s each on 4 vCPUs (AMD EPYC, Intel Xeon).", "r²SCAN relaxation, 128 runs (164 atoms): 89 to 1,094 s each on 16 vCPUs (AMD EPYC, Intel Xeon).", "HSE06 single point, 4 runs (164 atoms): 358 to 728 s each on 16 vCPUs (AMD EPYC, Intel Xeon)."]}